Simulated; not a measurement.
{"formula": "Y2GeI2", "space_group": "R-3m", "property": "Bader charges", "method": {"name": "r²SCAN+rVV10, with Bader's analysis of the density", "program": "our DFT code", "known_error": "In our tests on over 100 crystals, our DFT code's and VASP's mean charges of an element differed by 0.01 e in the median, and by about 0.3 e at most, in perchlorates, where our DFT code's match a calculation with all the electrons."}, "notes": ["A Bader charge is not an oxidation state: in a salt it's usually smaller, and in an alloy it also counts how the atoms share the space.", "Our own script averages the atoms' charges, and gives any maximum of the density on a bond between two like atoms of a non-metal or metalloid to those atoms.", "The values leave out spin–orbit coupling.", "The remaining notes are on the crystal's structure and ground state.", "With spin–orbit coupling a gap in r²SCAN+rVV10 is usually too narrow, so it needn't be nearer the real one than the gap without."], "caution": "The crystal's structure or ground state is in some doubt; see the notes after the results.", "values": {"mean_charges_e": {"Y": 1.78, "Ge": -2.13, "I": -0.72}, "mean_basin_volumes_Å3": {"Y": 16.4, "Ge": 36.0, "I": 46.6}}, "structure": {"cell": {"a": 4.215, "c": 31.629}, "sites": [["Y", "6c", 0, 0, 0.3824], ["Ge", "3a", 0, 0, 0], ["I", "6c", 0, 0, 0.221]], "relaxed_in": "r²SCAN+rVV10", "starting_structure": "a calculated one from the Materials Project"}, "ground_state": {"method": "r²SCAN+rVV10", "program": "our DFT code", "energy_above_hull_meV_per_atom": 0, "magnetic_order": "none"}, "notes_on_the_results": {"notes": ["The remaining notes are on the crystal's structure and ground state.", "In r²SCAN+rVV10, a gap as narrow as this crystal's is often half the real one, or less."]}, "run_times": {"this_property": ["Our DFT code, r²SCAN+rVV10 single point with Bader charges (5 atoms, 338 k-points): 19 s on 4 vCPUs (Intel Xeon)."]}}